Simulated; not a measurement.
{"formula": "Tl2PbTe2", "space_group": "R-3m", "property": "band gap", "method": {"name": "HSE06, without phonons or spin–orbit coupling, but for the values that name the coupling", "program": "dft", "known_error": "In our tests on 56 compounds of Tl, Pb or Bi, HSE06 without spin–orbit coupling missed the measured gap by 0.5 eV on average, and was usually too wide."}, "notes": ["The change that spin–orbit coupling makes to the gap is from HSE06 made self-consistent with it.", "The gap with the coupling is the one to compare with measurement.", "In our tests on 16 gaps under 4 eV, HSE06 with the coupling was 0.2 eV narrower than measured on average, and it can be 1 eV narrower in an ionic crystal.", "Coordinates of k are in the reciprocal axes of the conventional cell.", "The remaining notes are on the crystal's structure and ground state.", "The ground state's two gaps alone don't show whether spin–orbit coupling has inverted the bands."], "caution": "Some of these results are doubtful; see the notes after them.", "values": {"band_gap_eV": 0.77, "gap_type": "indirect", "valence_top_at": "zone-boundary point k = (0, 0, 1.5)", "conduction_bottom_at": "zone-boundary point k = (0.5, 0, 0.5)", "least_direct_gap_eV": 1.01, "least_direct_gap_at": "zone-boundary point k = (0, 0, 1.5)", "band_gap_with_spin_orbit_eV": 0.23, "gap_type_with_spin_orbit": "direct, or nearly so", "least_direct_gap_with_spin_orbit_eV": 0.23}, "structure": {"cell": {"a": 4.679, "c": 27.204}, "sites": [["Tl", "6c", 0, 0, 0.2038], ["Pb", "3a", 0, 0, 0], ["Te", "6c", 0, 0, 0.4]], "relaxed_in": "r²SCAN+rVV10", "starting_structure": "a calculated one from the Alexandria database"}, "ground_state": {"method": "r²SCAN+rVV10", "program": "dft", "energy_above_hull_meV_per_atom": 24, "band_gap_eV": 0.63, "band_gap_with_spin_orbit_eV": 0.16, "magnetic_order": "none"}, "notes_on_the_results": {"notes": ["In so narrow a gap the coupling may have inverted the bands, which this calculation doesn't check.", "The remaining notes are on the crystal's structure and ground state.", "The crystal's relaxation began in space group C2/m with 5 atoms in the primitive cell, and ended within 0.03 Å of the higher symmetry of space group R-3m."]}, "run_times": {"this_property": ["HSE06 single point with band energies, 2 runs (5 atoms): 29 s (100 k-points, bands at 8 k-points) and 36 s (81 k-points, bands at 10 k-points) on 16 vCPUs.", "HSE06+SOC single point with band energies, 3 runs (5 atoms, 81 k-points): from 2.4 min (bands at 5 k-points) to 3.8 min (bands at 2 k-points) on 16 vCPUs (AMD EPYC), summing to 8.6 min.", "Together these used 2.6 vCPU-hours."]}}